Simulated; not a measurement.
{"formula": "Ca4Bi6O13", "space_group": "Amm2", "property": "surface energy and band edges", "of": {"face": "(1 0 0)", "termination": "half a plane of Bi2O2, with BiO2 at 1.67 Å beneath it as cut"}, "method": {"name": "r²SCAN on a slab", "program": "dft"}, "notes": ["The cut leaves half of one plane on each side, and a face that ends in a whole plane can have very different values.", "The cut breaks 7.7 Bi–O (2.32 to 2.41 Å) and 7.7 Ca–O (2.48 to 2.53 Å) bonds per nm², for the two new faces together.", "The slab is bare and stoichiometric. A learned potential (PET-OMat) chose its cut and starting positions, from which r²SCAN relaxed it, with its middle held.", "The values leave out spin–orbit coupling.", "The remaining notes are on the crystal's structure and ground state.", "With spin–orbit coupling a gap in r²SCAN is usually too narrow, so it needn't be nearer the real one than the gap without."], "caution": "Some of these results are doubtful; see the notes after them.", "structure": {"cell": {"a": 7.229, "b": 17.476, "c": 5.935}, "sites": [["Ca", "8f", 0.2469, 0.2147, 0], ["Bi", "4c", 0.2722, 0, 0.0705], ["Bi", "4d", 0, 0.1118, 0.5495], ["Bi", "4e", 0.5, 0.1137, 0.5578], ["O", "2a", 0, 0, 0.1677], ["O", "4d", 0, 0.217, 0.7157], ["O", "4e", 0.5, 0.2203, 0.7059], ["O", "8f", 0.2432, 0.1536, 0.3559], ["O", "8f", 0.267, 0.0895, 0.84]], "relaxed_in": "r²SCAN", "starting_structure": "a calculated one from the Alexandria database", "slab": {"atoms": 69, "thickness_A": 21.7, "surface_cell": {"a": 5.93, "b": 9.23, "gamma": 108.8}}}, "values": {"surface_energy_J_per_m2": null, "ionisation_energy_eV": null, "electron_affinity_eV": null}, "ground_state": {"method": "r²SCAN", "program": "dft", "energy_above_hull_meV_per_atom": 4, "magnetic_order": "none"}, "notes_on_the_results": {"notes": ["More than 3.5 Å below the face, neighbouring atoms move 0.5 Å against each other as the slab relaxes, so it may no longer be a piece of this crystal. So its figures are unreliable, and none is given as a value.", "The remaining notes are on the crystal's structure and ground state.", "Without spin–orbit coupling, a wide gap in r²SCAN of an oxide of Bi is typically within about 10% of the measured edge of absorption."], "on_the_method": {"known_error": "None applies, since it gives no value."}}, "run_times": {"this_property": ["The learned potential PET-OMat, first guess at the structure, which DFT may not use (23 atoms): 9 s on 4 vCPUs (AMD EPYC).", "The learned potential PET-OMat, screening and relaxations of candidate slabs, 4 runs: from 1.8 min (at most 128 atoms, 1 face) to 5.2 min (at most 128 atoms, 13 faces) on 16 vCPUs, summing to 13 min.", "r²SCAN relaxation in a fixed cell, 5 runs (cell with vacuum): from 33 s (46 atoms, 9 k-points, 8 steps) to 60 s (69 atoms, 9 k-points, 9 steps) on 16 vCPUs (AMD EPYC), summing to 3.9 min.", "r²SCAN single point, 7 runs: from 17 s (46 atoms, 24 k-points) to 53 s (69 atoms, 16 k-points, cell with vacuum) on 16 vCPUs (AMD EPYC), summing to 3.7 min.", "r²SCAN single point, 2 runs (23 atoms): 31 s (4×4×4 k-mesh) and 32 s (40 k-points) on 4 vCPUs (AMD EPYC).", "r²SCAN single point with band energies, 2 runs (69 atoms, bands at 18 k-points, cell with vacuum): 99 s (16 k-points) and 1.9 min (8 k-points) on 16 vCPUs (AMD EPYC).", "r²SCAN single point with band energies, 2 runs (23 atoms, 36 k-points, bands at 1 k-point): 21 to 22 s each on 4 vCPUs (AMD EPYC).", "HSE06 single point with band energies (23 atoms, 36 k-points, bands at 3 k-points): 49 s on 16 vCPUs (AMD EPYC).", "HSE06 single point (46 atoms, 9 k-points, cell with vacuum): 2.1 min on 16 vCPUs (AMD EPYC).", "Together these used 7.3 vCPU-hours.", "These runs were for 3 cuts of its faces together."]}}